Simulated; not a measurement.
{"film": "TaN", "face": "ε-TaN(10-11)", "precursor": "TaI5", "co_reactants": ["NH3", "H2"], "about": "A calculated cycle of thermal atomic layer deposition (ALD), in growth on one face of the film itself, so it says nothing of nucleation on another material. Its values are calculated, and use a measurement only where they say so. The precursor and the process may never have been tried, and volatility wasn't calculated. * marks an adsorbed species, (g) a gas and (s) a solid. Formulas show which atoms are joined, and no multiple bonds.", "caveat": "In rev-vdW-DF2's tests of this slab with Cl, CO and an adatom, a finer k-mesh than the energies' moved an energy of adsorption by up to 0.02 eV (0.7%), a wider cell (where the site was the same) by 0.006 eV (0.3%), and more held layers by 0.03 eV (1.1%), where the percentages are of those energies' mean size. Vibrations are taken on a rigid slab, so by the reduced mass the stretch of a bond to one of its N, other than H's, can be a quarter or more too low. The film is taken to be this form of the crystal, though it may grow in another, or be amorphous.", "series": ["Thermal ALD on ε-TaN(10-11) with NH3 and then H2, in which the metal's precursor changes", "Thermal ALD on ε-TaN(10-11) from TaI5, in which the co-reactant changes", "Thermal ALD from TaI5 and NH3 and then H2, in which the film or its face changes"], "conditions": "TaI5 at 10 Pa for 2 s, then NH3 at 100 Pa for 10 s, then H2 at 100 Pa for 10 s, each followed by 5 s in vacuum.", "method": {"slab": "The slab was cut from the crystal at rev-vdW-DF2's lattice (a = 5.210, c = 2.913 Å), and is 9.2 Å thick, with its lowest 58% of atoms held and N outermost. In rev-vdW-DF2 it had the lowest surface energy of 12 endings with the film's own formula, of 4 low-index faces that aren't polar, each in its smallest cell.", "dft": "Plane-wave PAW DFT in our DFT code. Each adsorbed fragment and each step was calculated alone on a slab about 11 to 14 Å wide. Learned potentials proposed poses and paths, and rev-vdW-DF2 gave the structures and the adsorbates' harmonic vibrations. r²SCAN+rVV10, optB88-vdW and RPBE are single points on those. optB88-vdW is close kin to rev-vdW-DF2, so their agreement shows little. RPBE has no dispersion, and can leave a molecule unbound on those structures, which acts as a false barrier to its landing, so its kinetics means little for bulky precursors.", "network": "The steps were listed by rule: the loss of each ligand, the scissions of small fragments, chosen transfers of H and of ligands, and the ways to volatile products. A step outside that list may be faster. A metal complex or silane that any of our cycles doses is taken only in the pose in which it lands, even where a step makes it on the face. Some have a form that is lower by 0.2 to about 2 eV, so such a step can be far too slow. On a nitride the metal can also take one NH3, or a fragment of it, which may have fewer H as ligands leave. It keeps that while its other ligands leave in one assumed order. The metal and its N then join a nitride as at a kink, bare or with one adsorbed O, or in the further run with one halogen, and nitrides can grow in every run. No N bridges two adsorbed metal atoms, and the slab's own N can be bonded to, but leaves only by way of the solid. An amine or a hydrazine gives the metal N only by breaking on the face. For crowding, species with only N, H and the metal count as a co-reactant's, whichever reactant brought their N.", "rates": "Harmonic transition-state theory, on the adsorbates' own modes less a saddle's lowest, with those under 50 cm⁻¹ raised to that, and ideal gases with their full entropy. There's no tunnelling, and equivalent paths count once. Diffusion and a molecule's landing in its adsorbed state are assumed to have no barrier. An atom joins or leaves a solid, with no barrier, as a bare adatom. On a flat face a lone one usually lies well above the solid, so the last ligand may leave more easily at a real step or island. A metal atom can also do so with one of the face's O, as at a kink, and in a further run with one halogen. Either can give etching, which may or may not be real. Where DFT's layers of a compound film's own elements, or of Al or Zn, gather into islands, atoms also pass straight between those and the solids, which can speed etching as well as growth, though a step's values are a lone adatom's. Other atoms first have to leave theirs.", "simulation": "Our own mean-field rate equations, with 15 sites a nm² and nothing fitted to measurements, ran from the clean face for up to 100 cycles. Residues can go on building up for thousands, so even a growth that isn't marked as still changing may later fall, or stop. By-products never return, one with a metal, Si or B but no C or H leaves no faster than its vapour pressure in that functional allows (where it isn't also a reactant, and the calculated solids and 100 Pa of O2 can make it up; RPBE's is often many powers of ten above the others', and can give false etching), and the face keeps its structure. In a cycle, residues stay on top and block the face, and a solid that their chemical potentials favour is only noted. The precursor was also run by itself, on the steps that all its cycles on this face share, and once more with its metal's carbides, nitrides, oxides and phosphides free to grow and one atomic layer of the film within reach. Any carbon of its own can also become graphite, with no barrier, in a third such run, and in no other. In those three its own O, and its N except on a nitride, are crowded as its other fragments are. No other solid has a surface of its own, so the model can miss the growth of an oxide that ends a real window. The cycles ended sooner only where they repeated exactly, or were very slow to integrate. Any others are marked as still changing if their deposit varied by over 5% plus 0.005 atoms a nm² in the last 30, unless they swing. A swing's mean can depend on the time steps. The metal and each calculated compound of the film's two elements can grow, with no barrier to nucleation or to mixing, though a bare metal atom reaches a compound only through its pure solid, and one atomic layer of the earlier film can react in each cycle, or in the whole of a reactant's run by itself. Many windows rest on that depth. Bare foreign adatoms that are under 1e-20 a site name no solid, unless the face also holds islands of them, or bare carbon chains.", "crowding": "A fragment's binding weakens as in DFT's layers of it, or of one with the same two or more atoms other than H, and steeply beyond the densest, which a small cell can make too sharp for a large ligand. Any other, and NH3, is raised by the layer's spreading pressure times its van der Waals footprint, and if it's volatile by at most its binding. Any attraction in DFT's layers is left out, unless single atoms gather into islands. A gas with a calculated vapour pressure counts as volatile above 1e-4 Pa, a sharp switch that can itself start or stop the growth. Only this cycle's own layers lend their curves, so another cycle on this face may crowd the same fragment differently. A molecule that may lie on top of the layer takes almost no room, so one that evaporates slowly can pile up past a layer. A metal complex's saddle is raised as its reactants are, and any other by the mean of its two sides. There are no hydrogen bonds between unlike species, so NH3 and H2O are hindered too much. In 5678 of our rev-vdW-DF2 calculations of a fragment or a saddle in a layer of another, made after this rule was chosen, the mean rise was 0.52 eV, and 0.80 eV by this rule, whose mean error was 0.50 eV (77% of the rises' mean size). 40% of those layers were of O, CO, Cl or F, and 75% on pure metals. A full layer can jam, since a step's products need their whole size in it, which can give a false lack of growth. Growth can be very sensitive to those sizes: making one residue 7% smaller cut one cycle's a hundredfold, and giving fragments that differ only in H their own sizes, in place of one, moved some onsets by over 200 K, in several functionals alike. The model also assumes that H crowds only H, that bare metal atoms crowd only each other, that a co-reactant's own O, N, halogen, Si, B, Al or Zn species crowd only each other (but for O beside a halide or oxide precursor), and that all the rest crowd each other. In DFT's layers those groups do crowd each other. The assumption stands in for a real layer's defects and for reactions on top of it, so the groups' amounts can add up to more than a real face holds. One further run has a single group."}, "checks_against_measurements": ["This model missed our pass mark against published processes (70% of each outcome right, and temperatures within 50 K, better than guessing their median and 75% in order). So did an earlier version, whose cases guided its changes. It ran at its own doses, on flat faces, and is fitted to no case, but wasn't built blind to any. Growth counted, self-limited or not, at any temperature that the paper tried, unless one foreign solid stayed favoured. The figures are rev-vdW-DF2's. Its new cases are too few for a pass. Of 6 processes that grew the metal, it grew it in 3, but all of those are just old cases with one more dose. In 6 that grew an oxide or a nitride, it grew no metal, but nothing else either. For 7 precursors, its temperatures of decomposition were a mean 219 K from the published ones (42% of the absolute temperature; +162 K with its sign), or 120 K (23%; +40 K) if their carbon can become graphite, against 85 K for guessing their median. Many of the published ones are only upper bounds, and one is disputed. On the old cases, which are no test of the changes, it grew the metal in 19 of the 24 that did (RPBE in 4, and rev-vdW-DF2 in 2 if every adsorbate crowds every other), and wrongly in 3 of the 11 that didn't. It was off by 78 K (16%; +58 K) in 18 lowest reported temperatures of growth, against 47 K for guessing, and by 267 K (50%; +255 K) in 8 of decomposition, or 126 K (24%; +37 K) with graphite, against 86 K. Temperatures outside 50 to 650 °C count as those ends, and without graphite 9 of the 15 precursors didn't decompose below 650 °C. Most of the processes that grew the metal burn the ligands of Ru, Rh or Ir, and none confirms the model's growth from a chloride, or of a silicide or an aluminide.", "The model also missed our pass mark on published processes for Co, Cu, Ni, Pt, W and four nitrides, with no silicide or aluminide among them. They were listed beforehand, but the model was then changed after runs on closely related cycles, and a few weren't calculated. In rev-vdW-DF2 it grew the metal in 13 of 15 that did (7 if every adsorbate crowds every other, and 4 in RPBE), though two of those were only a Cu precursor's own decomposition. The count stayed at 13 until more of nitrogen's steps were added, which made it 14, but that came after these results had been seen, so the gain is no test. It grew the metal in just 2 of 12 more that had been set aside as poorer tests. It grew a conducting nitride in 2 of 10 that did, and only from 450 °C. Of 28 that gave an oxide, another nitride or nothing, it wrongly grew the conductor in 11 (4 with that crowding), and nothing in 14. With O₂ or O₃ as the only co-reactant, all 12 processes of Co, Cu, Ni and W really gave oxides, but it gave the metal in 7. It was off by a mean 122 K (23% of the absolute temperature; +89 K with its sign) in 11 lowest reported temperatures of growth, most of all on the nitrides, against 79 K for guessing their median. In 11 temperatures of decomposition, many only bounds and none on Cu or Ni, it was off by 264 K (51%; +264 K), or 135 K (26%; +84 K) with graphite, against 66 K. Those figures count as 650 °C the 2 that didn't grow below that, and the 7 that didn't decompose (1 with graphite).", "Against the tabulated enthalpies of 26 whole reactions of 12 precursors (halides, carbonyls and RuO₄), for each molecule of precursor, the mean absolute error was 1.57 eV (47% of the mean size) in rev-vdW-DF2, 1.59 (47%) in r²SCAN+rVV10, 1.94 (57%) in optB88-vdW and 1.76 (52%) in RPBE. Every one was too far uphill in every method, so the methods' spread doesn't show this error. VASP repeated three of them in all but RPBE, and was a further 0.05 to 0.36 eV uphill (2% to 13% of the error). In rev-vdW-DF2, 93 differences between them of over 0.3 eV (5.1 on average) were 15% off, and 95% had the right sign. So rev-vdW-DF2 missed our pass mark (0.5 eV and 15%). For 3 that burn two precursors' ligands, the mean absolute error was 5.53 eV (8.9% of the mean size) in rev-vdW-DF2, 4.46 (7.1%) in r²SCAN+rVV10, 5.67 (9.1%) in optB88-vdW and 4.88 (7.8%) in RPBE. So rev-vdW-DF2 missed our pass mark (the same).", "Against 15 barriers of small molecules on Ru, Rh, Ir and NiAl, derived from measurements (three are those of functionals that match molecular beams, one of them RPBE), the mean absolute error was 0.41 eV (46% of the mean size) in rev-vdW-DF2, 0.50 (55%) in r²SCAN+rVV10, 0.35 (39%) in optB88-vdW and 0.16 (18%) in RPBE. On average rev-vdW-DF2 put the 7 from the gas 0.56 eV (77%) too low, the 5 splittings on the surface 0.29 eV (31%) too low and the 3 recombinations 0.28 eV (22%) too high. In rev-vdW-DF2, 29 differences between them of over 0.2 eV (0.87 on average) were 58% off, and 86% had the right sign. So rev-vdW-DF2 missed our pass mark (0.2 eV and 25%, with differences under 50% off and 85% right in sign). RPBE met it. Trends between faces are barely tested. No measured case had a halogen, a precursor or a large ligand, or was on Mo or a silicide.", "Against 9 binding energies of H, O and small molecules on Ru, Rh and Ir, derived from measurements, the mean absolute error was 0.33 eV (29% of the mean size) in rev-vdW-DF2, 0.49 (43%) in r²SCAN+rVV10, 0.33 (29%) in optB88-vdW and 0.29 (25%) in RPBE. In rev-vdW-DF2, all of them were too strong. RPBE's error is mostly that of NH₃ and two alkanes, which it binds too weakly or not at all. In rev-vdW-DF2, 7 differences between them of over 0.2 eV (0.61 on average) were 25% off, and 100% had the right sign. So rev-vdW-DF2 missed our pass mark (0.2 eV and 25%, with differences under 50% off and 85% right in sign). Trends between faces are barely tested. No measured case had a halogen, a precursor or a large ligand, or was on Mo or a compound."], "this_network": {"fragments": 59, "steps": {"with a saddle": 84, "with no saddle on their lowest proposed path": 10, "with an estimated top": 30, "dropped, since a fragment of theirs falls apart by itself": 6, "left out for want of a value": 4}, "layers": 7, "left_out": ["Ta(NH2)I5* → Ta(HI)(NH)I4*", "Ta(NH2)I5* + H* → Ta(NH2)I4* + HI*", "TaNI4* → TaI4* + N*", "Ta(NH2)I2* → Ta(HI)(NH)I*"]}, "how_steps_are_given": "Each functional's list is the reaction energy and the barrier (electronic, in eV), and log10 of the rate constant per second at 200, 300 and 400 °C. All are for the bare face, and count from reactants that lie apart, so crowding changes them. A rate is the constant times each reactant's coverage, and a landing's is for one site at its dose's pressure. The bonds and the prefactor are rev-vdW-DF2's, and the prefactor goes with the electronic barrier at 300 °C. The lists of fastest steps rank only scissions, chosen transfers and desorption, and not additions or most other reverse steps, which may be faster.", "cycle": {"simulation": "rev-vdW-DF2's at 350 °C", "outcome": "self-limited growth; a dose converts or removes nearly all of the main solid within reach, so the amounts may depend on that assumed depth", "its last cycle's balance for each Ta atom, to two figures, without traces but with side reactions, which an endless supply of gas can make huge": "64 TaI5(g) + 500 NH3(g) → 0.0075 Ta4N5(s) + 0.041 Ta5N6(s) + 0.76 TaN(s) + 63 TaI4(g) + 750 H2(g) + 34 I2(g) + 250 N2(g) + 0.063 I(g)", "doubt": "For its gases to leave at 350 °C, the model's crowding has to weaken their binding: TaI4's by at least 3.0 eV and I2's by at least 3.3 eV. On a real face they may stay, or react in another way.", "route": "One closed route along that cycle's net flows, for one unit of TaN. Others run beside it, so its net reaction needn't be the balance. On balance this route takes up no H2.", "net": {"reaction": "TaI5(g) + NH3(g) → TaN(s) + 3/2 H2(g) + 5/2 I2(g)", "electronic energy, and free energy at 200, 300 and 400 °C with each gas at 1 bar, in eV": {"rev-vdW-DF2": [1.62, 0.27, 0.06, -0.14], "r²SCAN+rVV10": [1.95, 0.6, 0.39, 0.19], "optB88-vdW": [1.7, 0.35, 0.14, -0.06], "RPBE": [2.17, 0.83, 0.62, 0.41]}, "agreement": "The functionals agree on the sign at 300 °C, where they differ by up to 0.56 eV, or 185% of its mean size."}, "doses": [{"dose": "TaI5", "sum": "TaI5(g) + N* → TaN(s) + 5/2 I2(g)", "steps": [{"step": "TaI5(g) → TaI2* + 3 I*", "note": "No minimum was found for TaI5*, whose pieces stand for it.", "rev-vdW-DF2": [-8.53, 0.0, 3.5, 3.4, 3.4], "r²SCAN+rVV10": [-9.21, 0.0, 3.5, 3.4, 3.4], "optB88-vdW": [-8.49, 0.0, 3.5, 3.4, 3.4], "RPBE": [-6.08, 0.0, 3.5, 3.4, 3.4]}, {"step": "TaI2* + N* → TaNI2*", "rev-vdW-DF2": [-0.96, 0.46, 7.9, 8.7, 9.3], "r²SCAN+rVV10": [-1.15, 0.5, 7.5, 8.5, 9.1], "optB88-vdW": [-1.06, 0.44, 8.1, 8.9, 9.5], "RPBE": [-1.18, 0.5, 7.5, 8.4, 9.1], "bonds_at_the_saddle": "Ta–N 3.39 Å", "log10_prefactor": 12.8}, {"step": "TaNI2* → TaNI* + I*", "rev-vdW-DF2": [-0.14, 0.02, 11.8, 11.8, 11.8], "r²SCAN+rVV10": [-0.11, 0.08, 11.1, 11.3, 11.4], "optB88-vdW": [-0.08, 0.09, 11.1, 11.2, 11.4], "RPBE": [-0.15, 0.19, 10.0, 10.4, 10.6], "bonds_at_the_saddle": "Ta–I 3.95 Å", "log10_prefactor": 12.0}, {"step": "TaNI* → TaN* + I*", "rev-vdW-DF2": [-0.08, 0.24, 9.9, 10.3, 10.6], "r²SCAN+rVV10": [-0.05, 0.25, 9.8, 10.2, 10.6], "optB88-vdW": [-0.14, 0.15, 10.8, 11.1, 11.3], "RPBE": [0.12, 0.37, 8.5, 9.2, 9.7], "bonds_at_the_saddle": "Ta–I 3.04 Å", "log10_prefactor": 12.5}, {"step": "TaN* → TaN(s), as at a kink, with no saddle by assumption", "reaction_energy_eV": {"rev-vdW-DF2": -1.39, "r²SCAN+rVV10": -1.53, "optB88-vdW": -1.29, "RPBE": -1.14}}, {"step": "2 I* → I2(g)", "times": "5/2", "note": "No minimum was found for I2*, whose pieces stand for it.", "rev-vdW-DF2": [5.37, 5.37, -40.9, -31.1, -24.2], "r²SCAN+rVV10": [5.88, 5.88, -46.3, -35.6, -28.0], "optB88-vdW": [5.44, 5.44, -41.7, -31.7, -24.7], "RPBE": [4.41, 4.41, -30.7, -22.6, -17.0], "log10_prefactor": 16.1}]}, {"dose": "NH3", "sum": "NH3(g) → 3/2 H2(g) + N*", "steps": [{"step": "NH3(g) → NH3*", "rev-vdW-DF2": [-1.69, 0.0, 5.3, 5.2, 5.2], "r²SCAN+rVV10": [-1.84, 0.0, 5.3, 5.2, 5.2], "optB88-vdW": [-1.72, 0.0, 5.3, 5.2, 5.2], "RPBE": [-1.22, 0.0, 5.3, 5.2, 5.2]}, {"step": "NH3* → NH2* + H*", "rev-vdW-DF2": [-1.23, 0.82, 5.1, 6.3, 7.1], "r²SCAN+rVV10": [-1.3, 0.83, 4.9, 6.1, 7.0], "optB88-vdW": [-1.26, 0.85, 4.7, 6.0, 6.9], "RPBE": [-1.04, 0.94, 3.7, 5.2, 6.2], "bonds_at_the_saddle": "N–H 1.40 Å", "log10_prefactor": 13.4}, {"step": "NH2* → NH* + H*", "rev-vdW-DF2": [-0.64, 1.0, 4.3, 5.8, 6.9], "r²SCAN+rVV10": [-0.66, 1.03, 3.9, 5.5, 6.7], "optB88-vdW": [-0.66, 1.06, 3.6, 5.3, 6.5], "RPBE": [-0.55, 1.1, 3.2, 4.9, 6.2], "bonds_at_the_saddle": "N–H 1.44 Å", "log10_prefactor": 14.6}, {"step": "NH* → H* + N*", "rev-vdW-DF2": [-0.04, 1.58, -2.6, 0.1, 2.0], "r²SCAN+rVV10": [-0.03, 1.64, -3.1, -0.3, 1.6], "optB88-vdW": [-0.07, 1.62, -3.0, -0.2, 1.8], "RPBE": [-0.02, 1.62, -2.9, -0.2, 1.8], "bonds_at_the_saddle": "N–H 1.46 Å", "log10_prefactor": 14.1}, {"step": "2 H* → H2(g)", "times": "3/2", "note": "No minimum was found for H2*, whose pieces stand for it.", "rev-vdW-DF2": [1.92, 1.92, -4.5, -1.0, 1.4], "r²SCAN+rVV10": [2.09, 2.09, -6.3, -2.5, 0.2], "optB88-vdW": [1.9, 1.9, -4.3, -0.9, 1.6], "RPBE": [1.61, 1.61, -1.2, 1.7, 3.8], "log10_prefactor": 15.9}]}]}, "competing_reactions": {"fastest_steps_of_each_reactant_and_ligand": {"NH3*": [{"step": "NH3* + N* → NH2* + NH*", "rev-vdW-DF2": [-1.19, 0.25, 10.9, 11.1, 11.2], "r²SCAN+rVV10": [-1.27, 0.26, 10.7, 11.0, 11.1], "optB88-vdW": [-1.19, 0.29, 10.4, 10.7, 10.9], "RPBE": [-1.02, 0.39, 9.4, 9.8, 10.2], "bonds_at_the_saddle": "N–H 1.34 Å, N–H 1.34 Å", "log10_prefactor": 13.2}, {"step": "NH3* + NH* → 2 NH2*", "rev-vdW-DF2": [-0.59, 0.72, 5.4, 6.5, 7.2], "r²SCAN+rVV10": [-0.64, 0.74, 5.2, 6.3, 7.1], "optB88-vdW": [-0.6, 0.77, 4.8, 6.0, 6.9], "RPBE": [-0.49, 0.88, 3.7, 5.1, 6.1], "bonds_at_the_saddle": "N–H 1.34 Å, H–N 1.35 Å", "log10_prefactor": 12.8}, {"step": "NH3* → NH2* + H*", "values": "as above"}, {"step": "NH3* → NH3(g)", "rev-vdW-DF2": [1.69, 1.69, -1.3, 1.6, 3.6], "r²SCAN+rVV10": [1.84, 1.84, -3.0, 0.2, 2.5], "optB88-vdW": [1.72, 1.72, -1.6, 1.3, 3.4], "RPBE": [1.22, 1.22, 3.7, 5.7, 7.1], "log10_prefactor": 16.4}]}, "the_precursor_alone": {"about": "One dose and purge of the precursor on the clean face at 400 °C, in rev-vdW-DF2's simulation.", "gases_given_off_less_taken_up_per_nm2": {"TaI5(g)": -550, "TaI4(g)": 550, "I2(g)": 280, "I(g)": 0.8}, "left_on_each_nm2": {"I*": 3.5, "TaNI3*": 0.58}, "doubt": "For its gases to leave at 400 °C, the model's crowding has to weaken their binding: TaI4's by at least 2.8 eV, I2's by at least 3.1 eV and I's by at least 1.8 eV. On a real face they may stay, or react in another way.", "one_of_its_routes": "TaI5(g) → TaI4(g) + 1/2 I2(g)", "steps": [{"step": "TaI5(g) → TaI2* + 3 I*", "values": "as above"}, {"step": "TaI2* + I* → TaI3*", "rev-vdW-DF2": [0.19, 0.22, 10.0, 10.4, 10.7], "r²SCAN+rVV10": [0.17, 0.2, 10.1, 10.5, 10.8], "optB88-vdW": [0.18, 0.2, 10.2, 10.6, 10.8], "RPBE": [0.24, 0.28, 9.4, 9.9, 10.2], "bonds_at_the_saddle": "Ta–I 3.30 Å", "log10_prefactor": 12.3}, {"step": "TaI3* + I* → TaI4*", "note": "Its lowest proposed path had no saddle. Any further barrier is the height of a pose on that path over the lowest one. In DFT further bonds parted beyond its top.", "rev-vdW-DF2": [1.52, 1.52, -3.2, -0.3, 1.8], "r²SCAN+rVV10": [1.59, 1.59, -3.9, -0.9, 1.2], "optB88-vdW": [1.43, 1.43, -2.3, 0.5, 2.4], "RPBE": [1.29, 1.29, -0.7, 1.8, 3.5], "log10_prefactor": 13.1}, {"step": "TaI4* → TaI4(g)", "rev-vdW-DF2": [5.47, 5.47, -39.1, -29.1, -22.2], "r²SCAN+rVV10": [5.76, 5.76, -42.2, -31.7, -24.4], "optB88-vdW": [5.49, 5.49, -39.4, -29.4, -22.4], "RPBE": [3.37, 3.37, -16.8, -10.7, -6.5], "log10_prefactor": 19.0}, {"step": "2 I* → I2(g)", "times": "1/2", "values": "as above"}]}, "by_thermodynamics": {"about": "Each reactant's most favourable overall reaction by itself or with the film, whatever its rate, among the calculated solids and this network's gases, by rev-vdW-DF2's free energy at 300 °C.", "TaI5": {"reaction": "TaI5(g) → TaI5(s)", "electronic energy, and free energy at 200, 300 and 400 °C with each gas at 1 bar, in eV": {"rev-vdW-DF2": [-1.25, -0.3, -0.11, 0.06], "r²SCAN+rVV10": [-1.37, -0.42, -0.23, -0.05], "optB88-vdW": [-1.54, -0.59, -0.4, -0.22], "RPBE": [0.67, 1.62, 1.8, 1.98]}, "agreement": "The functionals disagree on the sign at 300 °C, where they differ by up to 2.20 eV, or 346% of its mean size."}, "NH3": {"reaction": "5 TaN(s) + NH3(g) → Ta5N6(s) + 3/2 H2(g)", "electronic energy, and free energy at 200, 300 and 400 °C with each gas at 1 bar, in eV": {"rev-vdW-DF2": [-0.01, -0.57, -0.62, -0.67], "r²SCAN+rVV10": [0.12, -0.44, -0.49, -0.54], "optB88-vdW": [-0.15, -0.71, -0.76, -0.81], "RPBE": [0.42, -0.15, -0.19, -0.25]}, "agreement": "The functionals agree on the sign at 300 °C, where they differ by up to 0.57 eV, or 111% of its mean size."}, "H2": "none"}, "decomposition_in_the_gas": {"method": "Single points in Gaussian bases in our DFT code, on PBE0-D3(BJ) structures, for the single steps that a search with the learned potential OrbMol-v2 found likeliest. Saddles have transition-state theory's rates, and bonds that break without one a ceiling, from rejoining at every collision. The rates are for 10 Pa of the vapour in 100 Pa of N2, and are forward ones alone, so less is lost where the products rejoin. Surfaces, chains and routes of several steps aren't counted, and can be far faster. Against 5 measured rates of silanes' and aluminium alkyls' eliminations at high pressure, the rates were off by a mean factor of 18.1 in ωB97M-V, 19.8 in PBE0-D3(BJ) and 86.0 in r²SCAN-D4. As free-energy barriers, in ωB97M-V, 8 differences between them of over 0.2 eV (0.68 on average) were 29% off, and 100% had the right sign. So ωB97M-V missed our pass mark (tenfold, with differences under 50% off and 85% right in sign). No transition metal's rate was checked, nor the slowing at low pressure. These rates aren't in the simulation.", "TaI5": {"fastest_at_400_°C": "TaI5 → TaI4 + I", "doubts": ["Some of these results are doubtful; see the notes after them."], "log10 of a ceiling on the calculated channels' forward rate per second at 200, 300 and 400 °C": {"ωB97M-V": [-0.5, 1.7, 3.1], "PBE0-D3(BJ)": [-3.6, -0.6, 1.3], "r²SCAN-D4": [-3.6, -0.6, 1.3], "ωB97M(2)": [-3.8, -0.8, 1.2], "CCSD(T)": [-3.2, -0.3, 1.5]}, "notes_on_the_results": {"doubts": ["ωB97M-V's energy of TaI5 → TaI4 + I is 31 kJ/mol below CCSD(T)'s 212 (both electronic), so the main value is unsure."]}}, "NH3": {"fastest_at_400_°C": "NH3 → NH2 + H", "log10 of a ceiling on the calculated channels' forward rate per second at 200, 300 and 400 °C": {"ωB97M-V": [-38.2, -29.6, -23.6], "PBE0-D3(BJ)": [-36.8, -28.6, -22.7], "r²SCAN-D4": [-36.3, -28.1, -22.3], "ωB97M(2)": [-38.4, -29.8, -23.8], "CCSD(T)": [-37.9, -29.4, -23.5]}}, "H2": {"fastest_at_400_°C": "H2 → 2 H", "log10 of a ceiling on the calculated channels' forward rate per second at 200, 300 and 400 °C": {"ωB97M-V": [-39.8, -31.6, -25.8], "PBE0-D3(BJ)": [-38.0, -30.1, -24.5], "r²SCAN-D4": [-39.4, -31.3, -25.6], "ωB97M(2)": [-39.8, -31.6, -25.8], "CCSD(T)": [-40.2, -31.9, -26.1]}}}}, "simulated_growth": {"about": "Simulated every 25 °C. Growth is the metal's atoms a nm² in the last cycle, and counts from 0.15. It's unlimited, as in chemical vapour deposition, if it's over 30 or if a dose of the precursor by itself still deposits over a quarter as much after 200 to 1,900 s of it, on the shared steps, which lack any traps or routes that this cycle's add. That deposit may then still be changing, by tenfold or more. What one reactant deposits otherwise is named at about that share, and etching is a net loss of the metal. Such rates assume an endless supply of gas. Self-limited growth needn't be saturated, since the cycle may clear the residues that stop a reactant by itself. A window is where growth is self-limited, the metal's share of the deposit is within 9 at.% of the film's, the precursor doesn't go on depositing with its residues, and no foreign solid is named. One is named only if it's favoured at the end of every dose (in unlimited growth, of the precursor's), among the elements and the incomplete set of compounds, nearly all binary, that were calculated. The face also has to hold over one atom a nm² of each of its foreign elements, even if only in whole ligands, so a solid may be favoured within a window too. Of several, the one that gains most for each of its atoms is named, though another may be more stable. All four functionals put every checked deposition from a halide, a carbonyl or RuO4 too far uphill, by about half of its enthalpy's mean size, so a lack of growth, or etching, may be false even where they agree.", "doubt": "On a nitride the model has only some of the states through which a real cycle may run, and the metal has to lose its halogens and organic ligands before it joins the film. That can decide the outcome, so a lack of growth may be false. At 350 to 375 °C in optB88-vdW; 325 °C in RPBE the deposit has over 1.25 N for each Ta, so it's partly or wholly a higher nitride, though within 9 at.% of TaN. TaI4 leaves as fast as its vapour pressure in the model allows at 150 °C in rev-vdW-DF2; 200 to 225 °C in optB88-vdW. That rate is an upper bound, and the pressure can be several powers of ten off, so any etching, onset or end of growth there is unsure. In rev-vdW-DF2 TaI5's dose is over 10,000 times its vapour pressure at 50 °C, so it would probably just condense there. The model doesn't let it, so any growth there may be false. In rev-vdW-DF2 at 275 to 400 °C a dose converts or removes nearly all of the main solid in the one layer within reach, so with a deeper reach it might go on. Whether rev-vdW-DF2 has a window rests on which adsorbates are assumed to crowd each other.", "rev-vdW-DF2": {"outcomes": {"50 to 250 °C": "no growth of TaN", "275 °C": "no growth of TaN; a dose converts or removes nearly all of the main solid within reach, so the amounts may depend on that assumed depth", "300 to 650 °C": "self-limited growth; a dose converts or removes nearly all of the main solid within reach, so the amounts may depend on that assumed depth"}, "°C": [100, 150, 200, 250, 300, 350, 400], "Ta in a cycle": [0, 0, 0, 0, 0.22, 1.3, 2.9], "N in a cycle": [0, 0, 0, 0, 0.26, 1.4, 2.9], "Ta from the precursor alone": [0, 0, 0, -0.036, 0, 0.0058, 0.016], "at_275_°C_where_the_cycles_give_no_growth": {"left_on_each_nm2": {"H*": 3.6, "TaNI3*": 2.4, "N*": 2.0, "NH*": 1.6}, "most_limiting_step": "NH* → H* + N*, in the dose and purge of NH3. Its barrier on the bare face is 1.58 eV. Made ten times faster both ways, it raises the growth a few cycles later from 0.0065 to 0.056, the most of 24 tried that pile up no residue. Over the last 20 of 200 more cycles the mean growth is 0.056 with that haste, and 0.0065 without."}}, "r²SCAN+rVV10": {"outcomes": {"50 to 325 °C": "no growth of TaN", "350 °C": "no growth of TaN; a dose converts or removes nearly all of the main solid within reach, so the amounts may depend on that assumed depth", "375 °C": "self-limited growth; a dose converts or removes nearly all of the main solid within reach, so the amounts may depend on that assumed depth", "400 to 425 °C": "no growth of TaN; a dose converts or removes nearly all of the main solid within reach, so the amounts may depend on that assumed depth", "450 to 650 °C": "self-limited growth; a dose converts or removes nearly all of the main solid within reach, so the amounts may depend on that assumed depth"}, "°C": [100, 150, 200, 250, 300, 350, 400], "Ta in a cycle": [0, 0, 0, 0, 0, 0.14, 0.12], "N in a cycle": [0.033, 0, 0, 0, 0.0066, 0.16, 0.12], "Ta from the precursor alone": [0, 0, 0, 0, -0.057, 0, -0.006], "at_350_°C_where_the_cycles_give_no_growth": {"left_on_each_nm2": {"N*": 3.5, "H*": 3.1, "TaNI3*": 2.3, "I*": 0.32}, "most_limiting_step": "TaNI* → TaN* + I*, in the dose and purge of TaI5. Its barrier on the bare face is 0.25 eV. Made ten times faster both ways, it raises the growth a few cycles later from 0.14 to 0.33, the most of 25 tried that pile up no residue. Over the last 20 of 200 more cycles the mean growth is 0.33 with that haste, and 0.14 without."}}, "optB88-vdW": {"outcomes": {"50 to 300 °C": "no growth of TaN", "325 °C": "self-limited growth, off the film's composition", "350 °C": "self-limited growth", "375 to 650 °C": "self-limited growth; a dose converts or removes nearly all of the main solid within reach, so the amounts may depend on that assumed depth"}, "°C": [100, 150, 200, 250, 300, 350, 400], "Ta in a cycle": [0, 0, 0, 0, 0.043, 1.0, 2.9], "N in a cycle": [0, 0, 0, 0, 0.069, 1.4, 3.5], "Ta from the precursor alone": [0, 0, -0.019, -0.01, 0, -0.016, 0], "at_300_°C_where_the_cycles_give_no_growth": {"left_on_each_nm2": {"H*": 3.5, "N*": 3.2, "TaNI3*": 2.4, "NH*": 0.41}, "most_limiting_step": "TaNI* → TaN* + I*, in the dose and purge of TaI5. Its barrier on the bare face is 0.15 eV. Made ten times faster both ways, it raises the growth a few cycles later from 0.043 to 0.12, the most of 23 tried that pile up no residue. Over the last 20 of 200 more cycles the mean growth is 0.12 with that haste, and 0.043 without."}}, "RPBE": {"outcomes": {"50 to 250 °C": "no growth of TaN", "275 to 300 °C": "self-limited growth, off the film's composition", "325 to 350 °C": "self-limited growth; a dose converts or removes nearly all of the main solid within reach, so the amounts may depend on that assumed depth", "375 °C": "no growth of TaN; a dose converts or removes nearly all of the main solid within reach, so the amounts may depend on that assumed depth", "400 to 650 °C": "self-limited growth; a dose converts or removes nearly all of the main solid within reach, so the amounts may depend on that assumed depth"}, "°C": [100, 150, 200, 250, 300, 350, 400], "Ta in a cycle": [0, 0, 0, 0.069, 2.1, 0.26, 0.26], "N in a cycle": [0, 0.018, 0, 0.11, 3.1, 0.27, 0.26], "Ta from the precursor alone": [0, -0.01, 0, 0, 0, 0, -0.0052], "at_250_°C_where_the_cycles_give_no_growth": {"left_on_each_nm2": {"NH*": 2.5, "TaNI3*": 2.1, "N*": 1.1, "H*": 0.6}, "most_limiting_step": "2 I* → I2(g), in the dose and purge of TaI5. Its barrier on the bare face is 4.41 eV. Made ten times faster both ways, it raises the growth a few cycles later from 0.069 to 0.24, the most of 23 tried that pile up no residue. Over the last 20 of 200 more cycles the mean growth is 0.24 with that haste, and 0.069 without."}}, "rev-vdW-DF2, if every adsorbate crowds every other": {"50 to 400 °C": "no growth of TaN", "425 to 450 °C": "self-limited growth, off the film's composition", "475 to 650 °C": "self-limited growth; a dose converts or removes nearly all of the main solid within reach, so the amounts may depend on that assumed depth"}, "rev-vdW-DF2, if a metal atom can join or leave the film with one halogen, as at a kink": {"50 to 225 °C": "no growth of TaN", "250 °C": "self-limited growth, off the film's composition", "275 to 650 °C": "self-limited growth; a dose converts or removes nearly all of the main solid within reach, so the amounts may depend on that assumed depth"}}, "one_simulated_cycle": {"about": "Cycle 7 of rev-vdW-DF2's simulation at 350 °C, on each nm². Only the largest amounts are given.", "doses": [{"dose": "TaI5", "gases_given_off_less_taken_up": {"TaI5(g)": -85, "TaI4(g)": 84, "I2(g)": 45, "H2(g)": 0.18, "I(g)": 0.071}, "left_after_its_purge": {"I*": 2.9, "N*": 2.6, "TaNI3*": 1.1, "H*": 0.31}, "change_in_solids": {"TaN(s)": 2.7, "Ta5N6(s)": -0.27, "Ta4N5(s)": -0.046}}, {"dose": "NH3", "gases_given_off_less_taken_up": {"H2(g)": 1000, "NH3(g)": -660, "N2(g)": 330, "I2(g)": 0.051, "I(g)": 0.006}, "left_after_its_purge": {"N*": 3.6, "I*": 2.8, "TaNI3*": 1.1, "H*": 0.67}, "change_in_solids": {"TaN(s)": -8.1, "Ta5N6(s)": 1.5, "Ta4N5(s)": 0.12, "Ta3N5(s)": 0.1}}, {"dose": "H2", "gases_given_off_less_taken_up": {"H2(g)": -2.0, "NH3(g)": 1.4, "I2(g)": 0.05, "N2(g)": 0.0097, "I(g)": 0.0059}, "left_after_its_purge": {"N*": 3.6, "I*": 3.3, "TaNI3*": 0.91, "H*": 0.66}, "change_in_solids": {"TaN(s)": 6.4, "Ta5N6(s)": -1.1, "Ta3N5(s)": -0.088, "Ta4N5(s)": -0.066}}]}, "simulated_window_up_to_400_°C": {"rev-vdW-DF2": "300 to 400 °C", "r²SCAN+rVV10": "375 °C", "optB88-vdW": "350 to 400 °C", "RPBE": "325 to 350 and 400 °C", "agreement": "All have one, but no temperature is in all of them.", "rev-vdW-DF2, if every adsorbate crowds every other": "none", "rev-vdW-DF2, if the steps whose tops weren't found have no barrier": "300 to 400 °C", "rev-vdW-DF2, if a metal atom can join or leave the film with one halogen, as at a kink": "275 to 400 °C", "self-limited growth, without the window's other conditions": {"rev-vdW-DF2": "300 to 400 °C", "r²SCAN+rVV10": "375 °C", "optB88-vdW": "325 to 400 °C", "RPBE": "275 to 350 and 400 °C"}}}